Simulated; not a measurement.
{"formula": "Pd4AgSe", "space_group": "P2_1/m", "property": "orbital make-up of the electronic states", "method": {"name": "r²SCAN, with Löwdin's projections of the states", "program": "our DFT code", "known_error": "In our tests on 61 crystals, our DFT code and VASP agreed within 0.05 eV on a centre and 1 point on a share nine times in ten, but another choice of orbitals often changes a share by 10 to 60% of itself, and typically moves a centre by 0.1 eV, or by 0.3 for an early metal's d and 0.7 for a metal's p."}, "notes": ["Our DFT code projects the states on free atoms' orbitals, made orthogonal by Löwdin's method, and our own script averages over energy, so counts and shares are approximate.", "A shell's centre is the mean energy of the middle 80% of its filled states, over all its element's atoms, and its marks are the means around their 10% and 90% points. Its count includes its share of the bonds, so a formally empty shell has one too.", "Energies are from the Fermi level, and states are counted down to −12 eV, or −17 for Se 4p. A shell may have gaps between its marks, so its centre is a mean and needn't be a level. Weight in a distant band can pull a mark far out, and the centre too.", "Densities of states are of both spins, and are converged to about 5%, except beside narrow peaks and in dips. Those at the Fermi level are averaged over about 0.1 eV, so beside a steep edge they take in its tail.", "The rest of the states lies in shells that aren't named, such as most elements' outer s, or in no orbital, as between the atoms. Most metals' empty p shells aren't projected on, so their neighbours' counts and shares take in part of that weight.", "These states are calculated without spin–orbit coupling, which would split Se 4p."], "structure": {"cell": {"a": 4.862, "b": 5.709, "c": 7.222, "beta": 92.24}, "sites": [["Pd", "2a", 0, 0, 0], ["Pd", "2e", 0.1953, 0.25, 0.6828], ["Pd", "4f", 0.2951, 0.0079, 0.3616], ["Ag", "2e", 0.8007, 0.25, 0.3155], ["Se", "2e", 0.6048, 0.25, 0.8933]], "relaxed_in": "r²SCAN", "starting_structure": "a calculated one from the Alexandria database"}, "values": {"filled_shells": {"Pd 4d": {"electrons_per_atom": 9.3, "centre_eV": -2.41, "lower_mark_eV": -4.7, "upper_mark_eV": -0.8}, "Ag 4d": {"electrons_per_atom": 9.9, "centre_eV": -4.03, "lower_mark_eV": -4.9, "upper_mark_eV": -1.9}, "Se 4p": {"electrons_per_atom": 4.2, "centre_eV": -4.75, "lower_mark_eV": -6.5, "upper_mark_eV": -0.8}}, "states_at_the_fermi_level_per_eV_per_atom": 0.72, "mean_states_per_eV_per_atom_in_ranges_from_the_fermi_level": {"−1.5 to 0 eV": 1.4, "−0.3 to 0 eV": 0.75, "0 to 0.3 eV": 0.53, "0 to 1.5 eV": 0.35}, "shares_at_the_fermi_level_percent": {"Pd 4d": 65, "Se 4p": 20, "Ag 4d": 2, "the rest": 13}, "states_at_the_fermi_level_per_eV_per_atom_of_its_element": {"Pd 4d": 0.7, "Ag 4d": 0.1, "Se 4p": 0.85}}, "ground_state": {"method": "r²SCAN", "program": "our DFT code", "energy_above_hull_meV_per_atom": 47, "magnetic_order": "none"}, "notes_on_the_results": {"notes": ["Within 1.5 eV of the Fermi level the density of states, per eV and atom and averaged over about 0.1 eV, is highest (2.07) at −1.25 eV. Within 1.5 eV of the Fermi level it is lowest (0.20) at the upper end of that range."]}, "run_times": {"this_property": ["Our DFT code, r²SCAN single point with density of states (12 atoms, 210 k-points, 1,512-point k-mesh for the density of states): 1.9 min on 16 vCPUs (Intel Xeon)."]}}